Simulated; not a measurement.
{"material": "amorphous SiO₂/largely crystalline HfO₂ with an oxide layer of 50% Al and 50% Ta, at 10.9×10¹⁴ cations/cm²", "family": "thinner and thicker dipole layers between amorphous silica and largely crystalline hafnia", "design": {"dopant": "Ta", "codopant": "Al", "share": 50, "cations": 12}, "added_cations_1e14_per_cm2": {"Al": 5.44, "Ta": 5.44}, "method": "Learned potentials made this structure. NEP89 quenched the two films, and PET-MAD relaxed them, and then, with every mass set to 25 u, melted the middle of the stack at 5000 K, held it at 3200 K for 4.5 ps, cooled it to 1400 K in 9 ps and then to 100 K, and relaxed it. r²SCAN at 500 eV (PAW, Γ point, dipole correction) then relaxed it for up to 12 steps, towards 0.12 eV/Å. Atoms tagged 0 stayed where the potentials put them, and those tagged 2 moved as one body. The undoped stacks' and crystalline oxides' values were calculated beforehand in the DFT code, with the same PAW files. A threshold shift is the vacuum step of a blank, which is the same stack with a layer of HfO₂, less this stack's. The blank's layer has as many cations as this one. What HSE06 adds to the blank is taken from a blank with eight. No cell was tested for whether bonds still join the silica to the hafnia.", "check_against_measurements": "At this dose the method failed its check. With La, Al and Y, mean shifts from the blank were 0.37 V off, where predicting no shift gives 0.29, though the three came out in the measured order. From the stack with no layer, which wasn't the check's zero, they were 0.20 V off. The measured values were interpolated or scaled from other doses, and the other elements and quantities are unchecked at this one. Measured with Al alone, in other stacks: +40 mV for each 10¹⁴/cm² (Suarez-Segovia et al., IEEE Electron Device Letters), and +0.12 V for 0.56 nm of its oxide (Zheng et al., IEEE Transactions on Electron Devices, 2022). Measured with Ta alone, in other stacks: about +0.1 V from a cap of unknown dose (Sato et al., VLSI Symposium 2008).", "limits": "There is no silicon channel, gate metal or fixed charge, and the layer was put at the interface by hand. The potentials have no explicit long-range electrostatics. PET-MAD's energies favour large dipoles more than r²SCAN's do, so it probably exaggerates differences between layers. The slab's free faces can set its gap. The melt's height is fixed by an assumed volume for each oxide, which the added thickness mostly repeats.", "note": "This is one small glass. Its step scatters from glass to glass by 0.6 to 1.2 V, depending on the layer, so only the mean of many is a prediction. A state's shares are as the DFT code divides it among the atoms, and another division would give other shares.", "zero_of_the_shifts": "The blank only adds HfO₂ to HfO₂, which should shift nothing, yet its vacuum step lies 0.41 ± 0.05 V from that of the stack with no layer, for an unknown cause. So the zero of these shifts is unsure by about that much, and those from the blank were mostly more negative than the measured ones.", "threshold_shift_of_all_cells_V": {"mean": 0.024, "standard_error": 0.073, "cells": 128, "mean_from_the_stack_with_no_layer": 0.434}, "r2SCAN": {"vacuum_step_hafnia_less_silica_eV": -0.692, "slab_gap_eV": 3.817, "highest_filled_state_shares": {"O": 0.95, "Si": 0.0, "Hf": 0.05, "Ta": 0.0, "Al": 0.0}, "lowest_empty_state_shares": {"O": 0.33, "Si": 0.02, "Hf": 0.0, "Ta": 0.65, "Al": 0.0}, "threshold_shift_V": -0.916, "largest_force_left_eV_per_angstrom": 0.114, "dopants": {"Al": {"effective_coordination_number": 4.27, "oxygen_bond_angstrom": 1.787, "share_of_its_oxygens_on_Si": 0.14, "share_of_its_oxygens_on_Hf": 0.68}, "Ta": {"effective_coordination_number": 4.55, "oxygen_bond_angstrom": 1.91, "share_of_its_oxygens_on_Si": 0.42, "share_of_its_oxygens_on_Hf": 0.38}}, "Si_O_Si_bridges": 41, "oxygens_on_one_Si": 14, "O_O_bonds": 0}, "structure_from_the_learned_potentials": {"cell_angstrom": [10.5, 10.5, 31.0], "elements": "O Si O O O O Si O O O Si O O O Si O O Si O Si O Si O O O Si O Si Si O Si Si O O O O Si O O O O O Si O O O O O Si Si Si Si O O O O O O O O Si O O Si Si Si O O Si O Si O Hf O O O Hf Hf Hf O O O Hf Hf O O O Hf Hf O O Hf O O O O Hf O O Hf Hf Hf O O O O O O Hf O Hf O O O O O Hf O Hf Hf O Hf O Hf O O O O O O Hf O Hf O O O O O Hf Hf O O O O Ta O Al O O O Ta O O O O Al Al O O O O O O O Ta O Al Ta O O O O O Al Al Ta O O Ta O", "tags": "101011110110010110111010100010111101110000100001001010100100000101101100222222211122122112121111122112221122211121212121212121212211221212111211111111111111111111111111111111111111", "positions_angstrom": [[2.527, 5.844, 17.422], [9.276, 6.598, 9.043], [3.204, 7.224, 13.828], [2.996, 5.014, 5.326], [7.944, 3.364, 10.473], [0.912, 2.348, 11.058], [2.101, 7.523, 12.635], [10.468, 0.908, 12.892], [1.563, 6.036, 7.057], [8.591, 6.06, 10.411], [1.57, 1.912, 16.182], [9.256, 2.443, 7.611], [2.486, 1.594, 9.051], [6.306, 9.191, 18.612], [8.118, 1.306, 7.5], [9.124, 0.974, 10.732], [5.604, 10.03, 13.078], [5.619, 5.34, 8.597], [3.801, 0.456, 11.408], [2.826, 9.904, 10.641], [8.012, 7.399, 17.0], [3.418, 9.474, 7.58], [2.376, 3.637, 12.911], [8.483, 7.932, 8.525], [6.495, 4.631, 14.685], [4.455, 5.193, 6.029], [5.246, 6.572, 5.667], [1.819, 4.564, 6.394], [5.136, 0.852, 12.247], [4.248, 5.209, 7.687], [3.382, 2.88, 13.913], [1.764, 2.894, 9.823], [1.864, 6.078, 11.897], [2.754, 8.524, 11.526], [0.328, 7.123, 8.99], [6.056, 7.383, 13.561], [0.163, 0.952, 11.282], [4.305, 5.26, 12.407], [0.644, 3.569, 8.898], [4.739, 2.2, 7.743], [10.146, 8.079, 6.616], [4.772, 8.794, 7.005], [10.179, 8.394, 14.567], [6.522, 4.073, 8.078], [7.016, 1.912, 6.466], [3.622, 9.763, 9.183], [6.17, 6.789, 8.125], [6.436, 1.35, 11.379], [5.922, 2.996, 6.987], [5.887, 7.631, 6.752], [7.698, 1.752, 10.421], [8.675, 8.676, 7.099], [2.546, 1.905, 14.868], [8.685, 10.321, 7.148], [2.801, 4.032, 10.385], [0.257, 4.085, 6.291], [2.465, 3.141, 6.915], [0.728, 8.079, 13.333], [2.119, 8.528, 7.434], [7.323, 1.287, 8.914], [10.026, 3.853, 7.744], [3.101, 0.407, 6.847], [5.366, 3.873, 5.727], [7.521, 4.898, 10.858], [0.922, 7.451, 7.496], [7.958, 4.368, 13.951], [7.622, 4.941, 12.473], [9.201, 5.213, 8.145], [2.851, 4.781, 11.85], [6.038, 5.262, 10.194], [3.167, 1.871, 7.595], [7.318, 8.254, 6.262], [9.713, 2.446, 24.144], [8.358, 9.45, 25.605], [3.108, 5.946, 25.614], [8.358, 5.945, 25.606], [9.726, 5.945, 24.137], [7.057, 4.193, 25.243], [9.726, 9.447, 24.136], [9.355, 5.937, 22.023], [1.046, 4.015, 20.162], [8.025, 0.098, 16.918], [1.811, 7.695, 25.244], [7.063, 7.696, 25.236], [9.481, 2.657, 22.009], [8.3, 0.71, 23.654], [5.908, 2.448, 25.672], [5.044, 7.947, 17.496], [8.079, 7.782, 21.615], [3.05, 4.188, 23.663], [7.819, 4.659, 17.3], [1.804, 0.698, 25.251], [9.5, 9.414, 22.023], [10.496, 9.016, 18.115], [1.642, 9.273, 21.744], [8.62, 10.204, 19.713], [1.294, 7.446, 17.619], [0.656, 2.446, 25.674], [5.579, 4.193, 23.859], [5.37, 2.297, 20.282], [2.838, 4.168, 21.453], [4.474, 5.946, 24.142], [0.33, 4.193, 23.861], [5.918, 5.951, 25.664], [9.008, 5.27, 14.838], [7.118, 2.245, 21.346], [3.062, 7.698, 23.66], [5.578, 0.7, 23.86], [4.462, 2.447, 24.151], [9.256, 7.651, 19.995], [2.854, 0.434, 21.478], [1.608, 5.905, 21.732], [5.919, 9.444, 25.666], [6.803, 6.254, 21.336], [5.589, 7.698, 23.848], [5.81, 6.398, 18.603], [7.057, 0.699, 25.243], [4.634, 0.436, 20.316], [4.473, 9.448, 24.144], [0.241, 9.434, 20.16], [3.1, 2.449, 25.632], [2.807, 7.563, 21.509], [8.301, 4.187, 23.655], [7.847, 4.3, 21.492], [0.667, 5.949, 25.668], [1.903, 2.266, 21.766], [3.107, 9.449, 25.616], [4.372, 2.683, 22.011], [0.33, 0.7, 23.86], [3.049, 0.71, 23.665], [8.418, 9.113, 18.118], [4.167, 9.354, 22.075], [1.805, 4.193, 25.25], [8.35, 2.448, 25.623], [5.052, 4.093, 17.382], [0.341, 7.697, 23.851], [10.255, 9.945, 15.026], [8.313, 7.698, 23.65], [8.495, 0.716, 21.459], [0.006, 5.826, 20.295], [10.418, 0.942, 20.532], [0.666, 9.443, 25.667], [4.223, 5.908, 22.005], [2.072, 3.151, 17.137], [3.246, 4.264, 18.124], [3.541, 2.912, 19.519], [5.355, 9.339, 20.603], [4.054, 4.065, 14.853], [0.08, 7.383, 15.835], [4.613, 2.085, 13.194], [9.473, 1.143, 14.432], [8.586, 8.191, 14.188], [4.464, 7.83, 20.153], [2.132, 10.374, 19.594], [6.112, 4.291, 20.029], [5.529, 3.592, 15.708], [6.455, 4.789, 18.355], [1.389, 7.491, 19.739], [1.695, 0.534, 16.929], [5.998, 1.946, 15.832], [8.935, 4.522, 19.952], [4.419, 0.196, 17.506], [3.05, 8.519, 17.566], [5.992, 9.161, 15.898], [9.026, 5.922, 16.643], [6.448, 1.855, 18.583], [5.196, 6.105, 20.397], [4.774, 6.17, 14.106], [8.495, 2.836, 13.978], [7.834, 0.215, 14.175], [3.552, 5.318, 19.772], [0.029, 2.128, 15.695], [4.892, 6.648, 15.938], [0.394, 2.559, 20.935], [2.803, 10.288, 17.977], [6.198, 0.689, 17.189], [1.211, 10.34, 10.692], [6.884, 9.407, 21.468], [6.828, 9.086, 14.228], [10.365, 5.918, 18.012]]}, "structure_after_r2SCAN": {"cell_angstrom": [10.5, 10.5, 31.0], "elements": "O Si O O O O Si O O O Si O O O Si O O Si O Si O Si O O O Si O Si Si O Si Si O O O O Si O O O O O Si O O O O O Si Si Si Si O O O O O O O O Si O O Si Si Si O O Si O Si O Hf O O O Hf Hf Hf O O O Hf Hf O O O Hf Hf O O Hf O O O O Hf O O Hf Hf Hf O O O O O O Hf O Hf O O O O O Hf O Hf Hf O Hf O Hf O O O O O O Hf O Hf O O O O O Hf Hf O O O O Ta O Al O O O Ta O O O O Al Al O O O O O O O Ta O Al Ta O O O O O Al Al Ta O O Ta O", "tags": "101011110110010110111010100010111101110000100001001010100100000101101100222222211122122112121111122112221122211121212121212121212211221212111211111111111111111111111111111111111111", "positions_angstrom": [[2.63, 5.708, 17.36], [9.276, 6.598, 9.043], [3.286, 7.151, 13.774], [2.996, 5.014, 5.326], [7.968, 3.34, 10.44], [0.911, 2.335, 11.046], [2.182, 7.453, 12.586], [10.501, 0.872, 12.885], [1.563, 6.036, 7.057], [8.592, 6.054, 10.405], [1.654, 1.776, 16.115], [9.256, 2.443, 7.611], [2.486, 1.594, 9.051], [6.488, 9.114, 18.489], [8.118, 1.306, 7.5], [9.153, 0.948, 10.708], [5.65, 9.937, 13.014], [5.619, 5.34, 8.597], [3.831, 0.417, 11.408], [2.85, 9.875, 10.644], [8.136, 7.288, 16.921], [3.418, 9.474, 7.58], [2.434, 3.564, 12.865], [8.483, 7.932, 8.525], [6.563, 4.528, 14.641], [4.455, 5.193, 6.029], [5.246, 6.572, 5.667], [1.819, 4.564, 6.394], [5.186, 0.783, 12.226], [4.248, 5.209, 7.687], [3.432, 2.8, 13.866], [1.764, 2.884, 9.815], [1.929, 6.011, 11.857], [2.808, 8.467, 11.475], [0.328, 7.123, 8.99], [6.133, 7.255, 13.471], [0.185, 0.929, 11.281], [4.368, 5.164, 12.366], [0.644, 3.569, 8.898], [4.739, 2.2, 7.743], [10.146, 8.079, 6.616], [4.772, 8.794, 7.005], [10.254, 8.29, 14.477], [6.522, 4.073, 8.078], [7.016, 1.912, 6.466], [3.622, 9.763, 9.183], [6.17, 6.789, 8.125], [6.479, 1.304, 11.369], [5.922, 2.996, 6.987], [5.887, 7.631, 6.752], [7.727, 1.73, 10.416], [8.675, 8.676, 7.099], [2.578, 1.793, 14.767], [8.685, 10.321, 7.148], [2.835, 3.998, 10.345], [0.257, 4.085, 6.291], [2.465, 3.141, 6.915], [0.802, 8.005, 13.248], [2.119, 8.528, 7.434], [7.323, 1.287, 8.914], [10.026, 3.853, 7.744], [3.101, 0.407, 6.847], [5.366, 3.873, 5.727], [7.538, 4.867, 10.84], [0.922, 7.451, 7.496], [8.025, 4.271, 13.906], [7.664, 4.869, 12.445], [9.201, 5.213, 8.145], [2.91, 4.715, 11.818], [6.052, 5.251, 10.188], [3.167, 1.871, 7.595], [7.318, 8.254, 6.262], [9.869, 2.361, 24.023], [8.514, 9.365, 25.484], [3.264, 5.861, 25.494], [8.514, 5.86, 25.485], [9.882, 5.86, 24.016], [7.213, 4.108, 25.122], [9.882, 9.362, 24.015], [9.506, 5.857, 21.901], [1.219, 3.934, 20.034], [8.188, 0.026, 16.807], [1.967, 7.61, 25.123], [7.219, 7.611, 25.115], [9.65, 2.576, 21.881], [8.456, 0.625, 23.533], [6.064, 2.363, 25.551], [5.185, 7.853, 17.445], [8.237, 7.692, 21.499], [3.206, 4.103, 23.542], [7.96, 4.546, 17.209], [1.96, 0.613, 25.13], [9.655, 9.323, 21.898], [10.66, 8.923, 18.003], [1.797, 9.192, 21.643], [8.8, 10.119, 19.585], [1.422, 7.341, 17.509], [0.812, 2.361, 25.553], [5.735, 4.108, 23.738], [5.529, 2.207, 20.182], [2.996, 4.084, 21.35], [4.63, 5.861, 24.021], [0.486, 4.108, 23.74], [6.074, 5.866, 25.543], [9.103, 5.175, 14.742], [7.283, 2.143, 21.218], [3.218, 7.613, 23.539], [5.734, 0.615, 23.739], [4.618, 2.362, 24.03], [9.404, 7.563, 19.871], [3.012, 0.353, 21.366], [1.762, 5.824, 21.624], [6.075, 9.36, 25.545], [6.958, 6.174, 21.201], [5.745, 7.613, 23.727], [5.971, 6.291, 18.492], [7.213, 0.614, 25.122], [4.798, 0.35, 20.216], [4.629, 9.363, 24.023], [0.405, 9.35, 20.05], [3.256, 2.364, 25.511], [2.957, 7.48, 21.386], [8.457, 4.102, 23.534], [8.01, 4.209, 21.371], [0.823, 5.864, 25.547], [2.056, 2.186, 21.652], [3.263, 9.364, 25.495], [4.536, 2.599, 21.899], [0.486, 0.615, 23.74], [3.205, 0.625, 23.544], [8.592, 9.025, 18.003], [4.325, 9.249, 21.946], [1.961, 4.108, 25.13], [8.506, 2.363, 25.502], [5.177, 3.985, 17.3], [0.496, 7.612, 23.73], [10.33, 9.834, 14.956], [8.469, 7.613, 23.529], [8.674, 0.638, 21.339], [0.161, 5.741, 20.186], [10.598, 0.855, 20.414], [0.822, 9.358, 25.546], [4.384, 5.842, 21.882], [2.21, 2.994, 17.058], [3.364, 4.133, 18.039], [3.686, 2.801, 19.435], [5.508, 9.253, 20.495], [4.111, 3.967, 14.82], [0.181, 7.276, 15.729], [4.683, 2.019, 13.17], [9.512, 1.039, 14.44], [8.67, 8.082, 14.08], [4.626, 7.752, 19.996], [2.305, 10.262, 19.485], [6.272, 4.195, 19.927], [5.604, 3.462, 15.63], [6.591, 4.676, 18.247], [1.544, 7.403, 19.626], [1.83, 0.381, 16.818], [6.072, 1.817, 15.741], [9.101, 4.425, 19.843], [4.566, 0.048, 17.426], [3.181, 8.39, 17.456], [6.136, 9.036, 15.803], [9.155, 5.82, 16.552], [6.592, 1.746, 18.468], [5.353, 6.012, 20.278], [4.847, 6.076, 14.062], [8.542, 2.736, 13.936], [7.897, 0.103, 14.107], [3.729, 5.211, 19.67], [0.095, 2.007, 15.702], [4.974, 6.561, 15.88], [0.561, 2.475, 20.803], [2.944, 10.15, 17.863], [6.341, 0.566, 17.093], [1.241, 10.319, 10.697], [7.048, 9.314, 21.327], [6.907, 8.969, 14.113], [10.495, 5.83, 17.92]]}, "run_times": ["melt and quench of 2 cells with the learned potential PET-MAD, 64 runs (180 atoms): 3,320 to 6,117 s each on 4 vCPUs (AMD EPYC, Intel Xeon).", "r²SCAN relaxation, 128 runs (180 atoms): 128 to 906 s each on 16 vCPUs (AMD EPYC, Intel Xeon).", "HSE06 single point, 4 runs (180 atoms): 454 to 671 s each on 16 vCPUs (AMD EPYC)."]}